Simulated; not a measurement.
{"title": "First ligand exchange, on hydroxylated α-Al₂O₃(0001), with 15.3 bridging OH per nm²: Sn(tBu)(NMe₂)₃ binds at O–H and loses NMe₂ as HNMe₂", "sort": "first ligand exchange", "process": "Steps of this sort occur in a precursor's half-cycle of atomic layer deposition. These molecules and this surface are one of many combinations that were calculated for comparison, and need not be a working process.", "equation": "O–H* + Sn(tBu)(NMe₂)₃ → O–Sn(tBu)(NMe₂)₂* + HNMe₂", "notation": "A star marks what is bound to the surface. tBu is tert-butyl and NMe₂ is dimethylamido.", "surface": "hydroxylated α-Al₂O₃(0001), with 15.3 bridging OH per nm²", "molecules": ["Sn(tBu)(NMe₂)₃, (tert-butyl)tris(dimethylamido)tin", "HNMe₂, dimethylamine"], "series": [{"series": "on several surfaces: Sn(tBu)(NMe₂)₃ binds at X–H and loses NMe₂ as HNMe₂", "what_changes": "the surface", "here": "hydroxylated α-Al₂O₃(0001), with 15.3 bridging OH per nm²"}, {"series": "on hydroxylated α-Al₂O₃(0001), with 15.3 bridging OH per nm²: a precursor of Sn binds at O–H and loses NMe₂ as HNMe₂", "what_changes": "the rest of the precursor", "here": "Sn(tBu)(NMe₂)₃"}], "method": {"slab": "The slab was cut from the bulk crystal, with 4 Al–O₃–Al layers, of which the lowest is held. Each outer Al was replaced by three H. Its back is bare and relaxed. The cell has r²SCAN+rVV10's own lattice constants. For this record DFT relaxed all but the 35 held atoms of the slab's 154 (Al₄₉H₂₁O₈₄), in a periodic cell of 12.58 by 12.58 Å at 120° (1.37 nm²) that is 27.5 Å high. Any DFT that went into making the slab beforehand, as for its lattice constants, was done in our DFT code, another plane-wave PAW code.", "dft": "Plane-wave PAW DFT in VASP 6.6.1, with a cutoff of 500 eV, the Γ point alone, Gaussian smearing of 0.01 eV and a dipole correction. Each gas is one molecule in a box, at the same cutoff. The PAW datasets are VASP's Al, C_GW_new, H_GW, N_GW_new, O_GW_new and Sn_d, whose projectors are applied in real space on slabs. Structures were converged on r²SCAN+rVV10's own forces, to 0.03 eV/Å unless a doubt says otherwise, by our optimiser, in which a learned potential only chooses the next point. Each energy is then a single point from a fresh start, with its total moment held at a whole number. Where a closed shell on a slab had orbitals that polarise easily, or a narrow gap, a start with opposed moments was tried too, and a triplet if that won, if the gap was narrow or, in r²SCAN+rVV10, if one atom had filled and empty levels close together. A molecule with a small gap was tried at other total moments. Other methods began from r²SCAN+rVV10's moments, and on a slab kept an open shell's total. The lowest state is given, and that search can miss a lower one. The values in HSE06-D3(BJ), rev-vdW-DF2 and RPBE are such single points on r²SCAN+rVV10's structures, and not those methods' own minima or saddles. RPBE has no dispersion term, so can put a state that dispersion binds, as it does a large adsorbed molecule, far too high. Short launches in RPBE start each run, seed its spins, and print the charges of r²SCAN+rVV10's orbitals, which they then hold still. Their energies and forces, of which VASP can warn, aren't used.", "search": "Paths were searched with the potential PET-MAD (PET-MAD-S 1.6, learned from r²SCAN without spin), with D3(BJ) added. From 28 choices of reacting atoms it relaxed 224 poses with the bonds half made, tried to climb from 32 of them to saddles, and drove the bonds from 20 other starts, and found 32 paths, repeats included. The choices were of these sorts: at an OH bonded to two Al, with that group's own hydrogen; at an OH bonded to two Al, with the proton of a neighbour, an OH bonded to two Al; at an OH bonded to two Al, with that group's own hydrogen, from a start that also touches an OH bonded to two Al. A second learned potential made 192 further searches for saddles and relaxed 200 poses of the adsorbed gas. The path that is given began as the second potential's proposal. 8 of the lowest paths were then tried in DFT. The record gives one that runs downhill from the gas if there is one, and otherwise the lowest, preferring those without side reactions. Each saddle has a negative curvature in DFT, and was followed down on both sides. A lower path, or another reaction altogether, may exist. Any barrier between the gas and the path's start wasn't searched for in DFT.", "zero_point_terms": "They are harmonic, from the vibrations of 20 atoms at and around the reacting bonds, with all the others held. Each is for r²SCAN+rVV10's own states, and needn't suit a method whose value is between others. None is given for a value whose free molecule isn't wholly among those atoms. DFT's are from central differences of 0.03 Å, which soften the turning of an X–H, so that a free H₂'s or HF's reads up to about 200i cm⁻¹. "}, "known_errors": ["This sort of step missed our check against measurements. Against 4 measured apparent activation energies, of silanes with silica's OH and of water with Al–CH₃, with zero-point terms added, r²SCAN+rVV10 was off by 0.27 eV on average (31% of their mean size), and too low in 2. On the same structures the error was 0.26 eV (30%) in HSE06-D3(BJ), 0.28 eV (33%) in rev-vdW-DF2, 0.48 eV (56%) in RPBE. Of 5 differences over 0.3 eV between those cases, r²SCAN+rVV10 had the right sign in 3, and was off by 0.45 eV (55%) on average. One reference was measured in supercritical CO₂, and one is our slope through two measured rates. No barrier of a metal precursor, or on a nitride, was checked. As a rough test of energies, one molecule's ligand exchanges in r²SCAN+rVV10 released this share of a whole cycle's measured heat, which includes the film's condensation: 72% for Al₂O₃. These checks, and any counts of repeated searches, are from calculations in our DFT code, another code. On our DFT code's structures for 81 cases, VASP's barriers and energies differed from that code's by a mean 0.016 eV in r²SCAN+rVV10 (1.4% of their mean size), by 0.009 eV or less in HSE06-D3(BJ) and RPBE (under 1%), and by 0.031 eV in rev-vdW-DF2 (3%). In the 38 quickest of 64 cases that were repeated whole, r²SCAN+rVV10's values differed by a median 0.013 eV (1%). But three of those searches ended with another path or site, and had values up to fourfold, or 1.5 eV, apart.", "In 97 random steps of this kind, searched with one potential, a second search with twice the tries found a path more than 0.1 eV lower, or one with no barrier, in 16, where barriers averaged 0.9 eV. Three slower ones hadn't ended, and neither search can find a mechanism that wasn't among its routes.", "In our DFT code, a finer k-mesh moved barriers and reaction energies by under 0.01 eV on average (under 1%), and by 0.17 eV at most.", "Energies are electronic ones, extrapolated to no smearing, with no zero-point, thermal or entropy terms and no spin–orbit coupling. They hold for this slab and coverage, and the slab's size wasn't varied for this case."], "doubts": ["Some of these results are doubtful; see the notes after them."], "reacting_bonds": {"site_and_mechanism": "at an OH bonded to two Al, with the proton of a neighbour, an OH bonded to two Al", "bonds_to_form": ["H141–N179", "Sn155–O114"], "bonds_to_break": ["O121–H141"], "bonds_free_to_break_or_stay": ["Sn155–N179"]}, "outcome": "One saddle was found on the path.", "values": [{"quantity": "barrier", "definition": "The energy of the saddle less that of the adsorbed complex. The path itself starts 0.16 eV above the latter, and no barrier between those two was calculated.", "eV": {"r²SCAN+rVV10": 0.9, "HSE06-D3(BJ)": 0.98, "rev-vdW-DF2": 0.82, "RPBE": 1.38}, "agreement": "The slab's 3 methods with dispersion span 0.16 eV, or 18% of r²SCAN+rVV10's value.", "zero_point_term_to_add_eV": {"r²SCAN+rVV10": -0.06}}, {"quantity": "saddle's energy from the gas", "definition": "The energy of the saddle less that of the reactants apart. It's negative where the saddle lies below the gas's level.", "eV": {"r²SCAN+rVV10": -0.27, "HSE06-D3(BJ)": -0.24, "rev-vdW-DF2": -0.2, "RPBE": 2.19}, "agreement": "The slab's 3 methods with dispersion agree on the sign, and span 0.07 eV, or 26% of r²SCAN+rVV10's value. RPBE, without dispersion, has the opposite sign to r²SCAN+rVV10."}, {"quantity": "reverse barrier", "definition": "The energy of the saddle less that of the path's end.", "eV": {"r²SCAN+rVV10": 0.0, "HSE06-D3(BJ)": 0.0, "rev-vdW-DF2": 0.0, "RPBE": 0.01}, "agreement": "The slab's 3 methods with dispersion span 0.00 eV.", "zero_point_term_to_add_eV": {"r²SCAN+rVV10": -0.05}}, {"quantity": "largest rise", "definition": "Each method's own largest rise from one state to a later one, between the reactants and the products, among the states that it calculated. In r²SCAN+rVV10 it's from the adsorbed complex to the saddle.", "eV": {"r²SCAN+rVV10": 0.9, "HSE06-D3(BJ)": 0.98, "rev-vdW-DF2": 0.82, "RPBE": 2.19}, "agreement": "The slab's 3 methods with dispersion span 0.16 eV, or 18% of r²SCAN+rVV10's value.", "zero_point_term_to_add_eV": {"r²SCAN+rVV10": -0.06}}, {"quantity": "adsorption energy", "definition": "The energy of the adsorbed complex less that of the reactants apart. It's negative where the gas binds, before it reacts. Only places near the reacting sites were searched.", "eV": {"r²SCAN+rVV10": -1.17, "HSE06-D3(BJ)": -1.22, "rev-vdW-DF2": -1.03, "RPBE": 0.81}, "agreement": "The slab's 3 methods with dispersion agree on the sign, and span 0.19 eV, or 16% of r²SCAN+rVV10's value. RPBE, without dispersion, has the opposite sign to r²SCAN+rVV10."}, {"quantity": "reaction energy", "definition": "The energy of the products apart less that of the reactants apart. It's negative where the step releases energy. The surface after was relaxed from this path's end, and may not be in its lowest form.", "eV": {"r²SCAN+rVV10": -1.17, "HSE06-D3(BJ)": -1.29, "rev-vdW-DF2": -1.05, "RPBE": 0.54}, "agreement": "The slab's 3 methods with dispersion agree on the sign, and span 0.24 eV, or 21% of r²SCAN+rVV10's value. RPBE, without dispersion, has the opposite sign to r²SCAN+rVV10."}, {"quantity": "reaction energy to the lowest product found", "definition": "The same equation's energy, to the lowest product of a separate search over sites and conformers, which a learned potential proposed and DFT relaxed. No path to that product was calculated. This case's series take this value. Its route or site, before it relaxed: at an OH bonded to two Al, with the proton of a neighbour, an OH bonded to two Al. In it O114 is bonded to Al110, Al100 and Sn155; O124 is bonded to H135, Al110 and Al103; H135 is bonded to O124; Sn155 is bonded to O114, N188, N179 and C157.", "eV": {"r²SCAN+rVV10": -1.38, "HSE06-D3(BJ)": -1.5, "rev-vdW-DF2": -1.25, "RPBE": 0.41}, "agreement": "The slab's 3 methods with dispersion agree on the sign, and span 0.25 eV, or 18% of r²SCAN+rVV10's value. RPBE, without dispersion, has the opposite sign to r²SCAN+rVV10."}, {"quantity": "reaction energy before anything leaves", "definition": "The energy of the path's end less that of the reactants apart.", "eV": {"r²SCAN+rVV10": -0.27, "HSE06-D3(BJ)": -0.24, "rev-vdW-DF2": -0.21, "RPBE": 2.17}, "agreement": "The slab's 3 methods with dispersion agree on the sign, and span 0.06 eV, or 22% of r²SCAN+rVV10's value. RPBE, without dispersion, has the opposite sign to r²SCAN+rVV10."}, {"quantity": "desorption energy of what leaves", "definition": "The energy of the products apart less that of the path's end. It includes the surface's relaxation afterwards, and no barrier to it was searched for.", "eV": {"r²SCAN+rVV10": -0.9, "HSE06-D3(BJ)": -1.05, "rev-vdW-DF2": -0.85, "RPBE": -1.63}, "agreement": "The slab's 3 methods with dispersion agree on the sign, and span 0.20 eV, or 22% of r²SCAN+rVV10's value. RPBE, without dispersion, has the same sign as r²SCAN+rVV10.", "zero_point_term_to_add_eV": {"r²SCAN+rVV10": -0.03}}], "rate_constants": {"about": "log₁₀ of rates in s⁻¹ over one saddle at one site, by harmonic transition-state theory. Each takes its method's energies, and r²SCAN+rVV10's quantum vibrations of the atoms that the zero-point terms cover, with those under 50 cm⁻¹ raised to that. The spread is that of the methods with dispersion. It isn't the whole error, since tunnelling, other paths, anharmonic motion and the other atoms' entropy are left out. None is given where a barrier is too low for the theory, or from a molecule that the method binds by under 3kT. They haven't been checked against measurements, and aren't rates of growth or etching.", "tables": [{"of": "From the adsorbed complex over the saddle. The molecule can desorb instead, so this doesn't rank gases by how readily they react.", "rates": [{"celsius": 100, "log10_per_second": {"r²SCAN+rVV10": 1.0, "HSE06-D3(BJ)": -0.1, "rev-vdW-DF2": 2.0, "RPBE": null}, "spread_in_decades": 2.1}, {"celsius": 200, "log10_per_second": {"r²SCAN+rVV10": 3.4, "HSE06-D3(BJ)": 2.5, "rev-vdW-DF2": 4.2, "RPBE": null}, "spread_in_decades": 1.7}, {"celsius": 300, "log10_per_second": {"r²SCAN+rVV10": 4.9, "HSE06-D3(BJ)": 4.2, "rev-vdW-DF2": 5.6, "RPBE": null}, "spread_in_decades": 1.4}, {"celsius": 400, "log10_per_second": {"r²SCAN+rVV10": 6.0, "HSE06-D3(BJ)": 5.4, "rev-vdW-DF2": 6.6, "RPBE": null}, "spread_in_decades": 1.2}]}]}, "notes": ["HSE06-D3(BJ)'s exact exchange is on VASP's coarser grid (PRECFOCK = Fast). "], "states": {"about": "All of these are r²SCAN+rVV10's, unless a key names another method. An atom's number is its place in the cell, and a bonded neighbour is any atom within about 1.3 times the sum of the covalent radii, which at a saddle can be a mere contact. Energies count from the surface before the step, with any arriving gas far away. An imaginary wavenumber is from DFT's curvature along a direction that the optimiser's model gave, so its size is roughly a lower limit. Stiff vibrations are the harmonic ones above 1300 cm⁻¹, of the atoms around the reacting bonds alone. A slab's gap and edges are those of the whole thin slab at its k-points, surface states and underside included, so they aren't the material's own. Where a molecule has no bound empty level, its LUMO is a state of its box. The dipole is the whole cell's, and is positive where its positive end is on top. Bader's charges are from VASP's smooth valence density, in basins that critic2 found, and in tests lay up to 0.23 e from those of our DFT code (about 6% of Si's, and 10% of H's). ", "in_order": [{"state": "the surface before the step", "is": "a minimum", "lengths_Å": {"O121–H141": 0.96}, "stiff_vibrations_per_cm": [3805, 3869], "bonded_neighbours_Å": {"O114": "H135 0.96, Al110 1.83, Al100 1.94", "O121": "H141 0.96, Al107 1.82, Al100 1.93", "H141": "O121 0.96"}, "bader_charges_e": {"O114": -1.45, "O121": -1.47, "H141": 0.63}, "gap_eV": {"r²SCAN+rVV10": 4.96, "HSE06-D3(BJ)": 5.6}, "band_edges_from_the_vacuum_eV": {"r²SCAN+rVV10": {"highest_filled": -5.57, "lowest_empty": -0.6}, "HSE06-D3(BJ)": {"highest_filled": -6.36, "lowest_empty": -0.76}}, "dipole_e_Å": 0.85}, {"state": "the arriving gas", "is": "a molecule of SnC₁₀H₂₇N₃", "lengths_Å": {"Sn155–N179": 2.03}, "bonded_neighbours_Å": {"Sn155": "N179 2.03, N170 2.04, N188 2.05, C157 2.19", "N179": "C178 1.45, C180 1.45, Sn155 2.03"}, "bader_charges_e": {"Sn155": 1.91, "N179": -1.3}, "homo_lumo_gap_eV": {"r²SCAN+rVV10": 4.03, "HSE06-D3(BJ)": 4.74}}, {"state": "the adsorbed complex", "is": "a minimum off the path, the lowest that was found with the gas whole, which may lie at another site", "energy_eV": -1.17, "lengths_Å": {"Sn155–N179": 2.08, "N188–H134": 2.0, "N179–H141": 2.02}, "bonded_neighbours_Å": {"H134": "O113 0.98", "H141": "O121 0.97", "Sn155": "N170 2.07, N188 2.07, N179 2.08, C157 2.22", "N179": "C178 1.46, C180 1.46, Sn155 2.08", "N188": "C189 1.46, C187 1.47, Sn155 2.07"}, "bader_charges_e": {"H134": 0.65, "H141": 0.66, "Sn155": 1.87, "N179": -1.22, "N188": -1.22, "sum over the atoms from the gas": 0.07}, "gap_eV": {"r²SCAN+rVV10": 3.95, "HSE06-D3(BJ)": 4.61}, "dipole_e_Å": 1.27}, {"state": "the path's start", "is": "a minimum", "energy_eV": -1.01, "lengths_Å": {"H141–N179": 1.89, "Sn155–O114": 3.33, "O121–H141": 0.98, "Sn155–N179": 2.08}}, {"state": "the saddle", "is": "a saddle", "energy_eV": -0.27, "lengths_Å": {"H141–N179": 1.18, "Sn155–O114": 2.2, "O121–H141": 1.32, "Sn155–N179": 2.26}, "angles_deg": {"O121–H141–N179": 168, "Sn155–N179–H141": 109, "N179–Sn155–O114": 79}, "bonded_neighbours_Å": {"O114": "H135 0.99, Al110 1.92, Sn155 2.20", "O121": "Al107 1.78, Al100 1.81", "H141": "N179 1.18", "Sn155": "N188 2.12, N170 2.13, N179 2.26, O114 2.20, C157 2.32", "N179": "H141 1.18, C178 1.47, C180 1.47, Sn155 2.26"}, "bader_charges_e": {"O114": -1.42, "O121": -1.53, "H141": 0.58, "Sn155": 2.0, "N179": -1.22}, "gap_eV": {"r²SCAN+rVV10": 3.39, "HSE06-D3(BJ)": 4.18}, "dipole_e_Å": 0.95, "other_bonds_since_the_reactants": "Al100–O114 parted"}, {"state": "the path's end", "is": "a minimum", "energy_eV": -0.27, "lengths_Å": {"H141–N179": 1.12, "Sn155–O114": 2.17, "O121–H141": 1.43, "Sn155–N179": 2.29}, "bonded_neighbours_Å": {"O114": "H135 1.00, Al110 1.93, Sn155 2.17", "O121": "Al107 1.77, Al100 1.80", "H141": "N179 1.12", "Sn155": "N188 2.12, N170 2.13, N179 2.29, O114 2.17, C157 2.32", "N179": "H141 1.12, C178 1.47, C180 1.48, Sn155 2.29"}, "bader_charges_e": {"O114": -1.41, "O121": -1.54, "H141": 0.58, "Sn155": 2.0, "N179": -1.24}, "gap_eV": {"r²SCAN+rVV10": 3.33, "HSE06-D3(BJ)": 4.17}, "dipole_e_Å": 1.02, "other_bonds_since_the_reactants": "Al100–O114 parted"}, {"state": "the surface after the step", "is": "a minimum", "lengths_Å": {"Sn155–O114": 1.98}, "stiff_vibrations_per_cm": [3881], "bonded_neighbours_Å": {"O114": "Al110 1.84, Al100 1.96, Sn155 1.98", "O121": "H135 0.96, Al107 1.83, Al100 1.91", "Sn155": "O114 1.98, N188 2.09, N170 2.09, C157 2.24"}, "bader_charges_e": {"O114": -1.44, "O121": -1.47, "Sn155": 1.97}, "gap_eV": {"r²SCAN+rVV10": 3.97, "HSE06-D3(BJ)": 4.74}, "band_edges_from_the_vacuum_eV": {"r²SCAN+rVV10": {"highest_filled": -4.84, "lowest_empty": -0.87}, "HSE06-D3(BJ)": {"highest_filled": -5.49, "lowest_empty": -0.76}}, "dipole_e_Å": 1.12, "other_bonds_since_the_reactants": "O121–H135 formed, and O114–H135 parted"}, {"state": "the leaving gas", "is": "a molecule of C₂H₇N", "lengths_Å": {"H141–N179": 1.01}, "bonded_neighbours_Å": {"H141": "N179 1.01", "N179": "H141 1.01, C178 1.45, C180 1.45"}, "bader_charges_e": {"H141": 0.39, "N179": -1.14}, "homo_lumo_gap_eV": {"r²SCAN+rVV10": 5.11, "HSE06-D3(BJ)": 5.58}}]}, "structures": {"about": "Positions in Å of the reacting groups and the atoms that hold them, with the vacuum along +z. The slab is periodic in its plane, so two bonded atoms may be printed a cell apart. The minima and saddles are r²SCAN+rVV10's.", "the path's start": "Al100 1.79 5.20 11.43; Al107 -0.90 4.70 11.73; Al110 2.73 7.79 11.70; O114 1.62 6.70 12.64; O121 0.62 4.28 12.61; H135 0.81 7.23 12.63; H141 0.84 4.65 13.49; Sn155 1.69 6.88 15.96; C156 2.92 6.08 18.67; C157 1.69 6.85 18.20; C158 1.72 8.26 18.77; C159 0.44 6.13 18.70; H160 2.95 5.05 18.29; H161 3.86 6.56 18.38; H162 2.92 6.02 19.77; H163 0.83 8.83 18.51; H164 1.77 8.21 19.87; H165 2.60 8.83 18.44; H166 0.43 6.12 19.80; H167 0.40 5.09 18.37; H168 -0.48 6.62 18.37; C169 -0.92 8.38 15.91; N170 0.43 8.43 15.33; C171 1.00 9.77 15.54; H172 -1.36 7.39 15.77; H173 -1.56 9.11 15.39; H174 -0.96 8.62 16.98; H175 0.27 10.52 15.19; H176 1.91 9.86 14.95; H177 1.21 10.01 16.59; C178 1.71 3.88 15.82; N179 0.96 5.04 15.33; C180 -0.47 4.81 15.49; H181 2.78 4.04 15.73; H182 1.45 3.01 15.19; H183 1.48 3.62 16.87; H184 -0.69 3.79 15.14; H185 -1.05 5.49 14.86; H186 -0.84 4.86 16.53; C187 4.31 8.36 16.05; N188 3.65 7.25 15.36; C189 4.53 6.08 15.36; H190 3.69 9.26 16.03; H191 5.25 8.59 15.53; H192 4.57 8.15 17.10; H193 4.74 5.68 16.37; H194 4.10 5.29 14.74; H195 5.48 6.37 14.90", "the saddle": "Al100 1.81 5.05 11.25; Al107 -0.86 4.75 11.73; Al110 2.65 7.79 11.81; O114 1.66 6.93 13.20; O121 0.69 4.54 12.58; H135 1.13 6.11 13.02; H141 0.99 4.66 13.86; Sn155 1.75 6.97 15.40; C156 3.00 6.14 18.21; C157 1.72 6.79 17.71; C158 1.67 8.22 18.24; C159 0.53 6.04 18.30; H160 3.15 5.13 17.83; H161 3.89 6.73 17.97; H162 2.96 6.07 19.31; H163 0.70 8.69 18.05; H164 1.82 8.21 19.33; H165 2.44 8.86 17.81; H166 0.55 6.15 19.40; H167 0.57 4.96 18.10; H168 -0.43 6.42 17.96; C169 -0.98 8.31 15.71; N170 0.35 8.56 15.19; C171 0.76 9.92 15.50; H172 -1.32 7.30 15.45; H173 -1.69 9.02 15.26; H174 -1.07 8.42 16.81; H175 0.02 10.62 15.08; H176 1.73 10.13 15.04; H177 0.83 10.15 16.57; C178 1.88 3.82 15.61; N179 1.03 4.86 15.02; C180 -0.39 4.63 15.37; H181 2.91 3.98 15.31; H182 1.55 2.85 15.23; H183 1.81 3.81 16.70; H184 -0.62 3.57 15.20; H185 -1.02 5.22 14.70; H186 -0.62 4.86 16.40; C187 4.37 8.58 15.83; N188 3.82 7.40 15.19; C189 4.73 6.27 15.31; H190 3.74 9.46 15.64; H191 5.37 8.78 15.42; H192 4.50 8.48 16.92; H193 4.92 5.95 16.35; H194 4.36 5.42 14.73; H195 5.70 6.55 14.86", "the path's end": "Al100 1.81 5.04 11.24; Al107 -0.85 4.75 11.74; Al110 2.65 7.79 11.81; O114 1.65 6.92 13.22; O121 0.70 4.56 12.58; H135 1.15 6.08 13.04; H141 1.08 4.67 13.95; Sn155 1.78 7.01 15.39; C156 3.05 6.20 18.21; C157 1.75 6.82 17.70; C158 1.69 8.26 18.21; C159 0.57 6.06 18.30; H160 3.21 5.18 17.83; H161 3.92 6.80 17.95; H162 3.01 6.14 19.31; H163 0.71 8.71 18.03; H164 1.84 8.26 19.30; H165 2.45 8.91 17.78; H166 0.59 6.19 19.39; H167 0.63 4.99 18.11; H168 -0.39 6.43 17.95; C169 -0.97 8.31 15.70; N170 0.37 8.59 15.19; C171 0.75 9.95 15.50; H172 -1.29 7.30 15.42; H173 -1.68 9.02 15.24; H174 -1.07 8.42 16.79; H175 0.01 10.64 15.07; H176 1.73 10.18 15.06; H177 0.80 10.18 16.58; C178 1.95 3.82 15.65; N179 1.09 4.85 15.06; C180 -0.33 4.60 15.39; H181 2.99 3.99 15.36; H182 1.64 2.84 15.27; H183 1.88 3.81 16.74; H184 -0.55 3.53 15.21; H185 -0.96 5.19 14.72; H186 -0.56 4.82 16.43; C187 4.39 8.64 15.81; N188 3.84 7.45 15.18; C189 4.77 6.32 15.31; H190 3.77 9.51 15.59; H191 5.39 8.83 15.41; H192 4.51 8.56 16.91; H193 4.96 6.01 16.34; H194 4.39 5.47 14.74; H195 5.72 6.60 14.85"}, "notes_on_the_results": {"doubts": ["What leaves is still bonded at the path's end (Sn155–N179), yet its leaving costs little or nothing. The surface's rearrangement afterwards probably hides that cost, so the desorption energy and the largest rise may be far too low.", "By the surface after the step, O114–H135 parted too. The equation doesn't show that, and the energies include it.", "Another proposed path, which might be lower, came to nothing in DFT. The path has a hump, at which no saddle was found."]}, "run_times": ["search for the step's paths with the learned potential PET-MAD and D3(BJ) (195 atoms): 11,291 s on 16 vCPUs (AMD EPYC).", "first guesses at the step's saddles with the learned potential PET-MAD and D3(BJ) (195 atoms): 1,331 s on 16 vCPUs (AMD EPYC).", "searches for saddles and their ends with a learned potential, and not DFT, 3 runs (195 atoms): 18 to 396 s each on one shared H100.", "turning groups about their bonds, with no energies: 8 s on 4 vCPUs (AMD EPYC).", "relaxations with a learned potential, and not DFT, 2 runs (185 to 195 atoms): 43 to 78 s each on one shared H100.", "checks of the proposed structures with the learned potential PET-MAD and D3(BJ), 2 runs (195 atoms): 70 to 436 s each on 8 vCPUs (AMD EPYC, Intel Xeon).", "r²SCAN+rVV10 relaxation in VASP, with the learned potential PET-MAD choosing the steps, 11 runs (154 to 195 atoms): 494 to 1,949 s each on 32 vCPUs (AMD EPYC, Intel Xeon).", "r²SCAN+rVV10 single point in VASP, after a rough start in RPBE, 14 runs (154 to 195 atoms): 332 to 621 s each on 32 vCPUs (AMD EPYC, Intel Xeon).", "r²SCAN+rVV10 relaxation of a molecule in VASP, with the learned potential PET-MAD choosing the steps, 3 runs (10 to 41 atoms): 138 to 3,556 s each on 8 vCPUs (AMD EPYC, Intel Xeon).", "r²SCAN+rVV10 single point of a molecule in VASP, after a rough start in RPBE, 3 runs (10 to 41 atoms): 152 to 515 s each on 8 vCPUs (AMD EPYC).", "r²SCAN+rVV10 search for saddles and their ends in VASP, with the learned potential PET-MAD choosing the steps (195 atoms): 31,106 s on 32 vCPUs (Intel Xeon).", "search for the lowest product with the learned potential PET-MAD and D3(BJ) (195 atoms): 902 s on 16 vCPUs (Intel Xeon).", "relaxations with the learned potential PET-MAD and D3(BJ) (185 atoms): 476 s on 16 vCPUs (AMD EPYC).", "rev-vdW-DF2 single point in VASP, after a rough start in RPBE, 6 runs (154 to 195 atoms): 291 to 614 s each on 16 vCPUs (AMD EPYC, Intel Xeon).", "RPBE single point in VASP, after a rough start in RPBE, 6 runs (154 to 195 atoms): 240 to 557 s each on 16 vCPUs (AMD EPYC, Intel Xeon).", "HSE06-D3(BJ) single point in VASP, after a rough start in RPBE, 6 runs (154 to 195 atoms): 426 to 1,829 s each on 32 vCPUs (AMD EPYC, Intel Xeon).", "rev-vdW-DF2 single point of a molecule in VASP, after a rough start in RPBE, 2 runs (10 to 41 atoms): 56 to 1,823 s each on 8 vCPUs (AMD EPYC, Intel Xeon).", "RPBE single point of a molecule in VASP, after a rough start in RPBE, 2 runs (10 to 41 atoms): 36 to 452 s each on 8 vCPUs (AMD EPYC).", "HSE06-D3(BJ) single point of a molecule in VASP, after a rough start in RPBE, 2 runs (10 to 41 atoms): 62 to 233 s each on 8 vCPUs (AMD EPYC).", "r²SCAN+rVV10 force constants by finite differences in VASP, 5 runs (154 to 195 atoms): 4,835 to 23,819 s each on 32 vCPUs (AMD EPYC).", "r²SCAN+rVV10 force constants by finite differences in VASP, 2 runs (10 to 41 atoms): 2,074 to 12,161 s each on 8 vCPUs (AMD EPYC, Intel Xeon)."]}